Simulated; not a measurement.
{"formula": "RaLaCo2O5", "space_group": "C2/m", "property": "relaxed structure and formation energy", "method": {"name": "r²SCAN+U (U = 2.3 eV on Co)", "program": "dft", "known_error": "On oxides and halides with a U in our tests, it missed measured formation enthalpies by 0.03 eV per atom and volumes by 1% on average."}, "notes": ["One compound that might be among its lowest competing phases, Ra₈Co₇O₂₁ (structure by analogy, space group Fdd2, with 72 atoms in its primitive cell), went uncalculated, so the energy above the hull may be too low.", "DFT took every step of the relaxation. No distortion of lower symmetry was looked for, except any that an order of spins or orbitals brings, so the crystal may be unstable against one.", "The values with spin–orbit coupling rest on a further run, with no atom moved and the spins started along c. All the others leave it out.", "The hull is built from a list of measured and predicted phases of these elements, in the same method. Most of those were relaxed by a learned potential and then loosely by DFT, which in a few left the potential's cell as it was.", "The energies of the metals with a U, and of O₂, F₂ and Cl₂, each have a shift that is fitted to measured formation enthalpies.", "A label such as Co1 counts that element's sites, in the structure's order.", "The formation energy is relative to bcc Ra, double hcp La, Co's fitted energy and O₂'s fitted energy.", "Nearly all the compounds of Ra from which the hull is built are copies of like elements' compounds, so a missing competing phase is likelier than usual.", "Radium has no stable isotope, so this crystal is radioactive.", "In our tests on oxides, the gap in r²SCAN with a U missed measured ones by 0.5 eV on average, and was about as often too wide as too narrow.", "r²SCAN+U can choose the wrong magnetic order, or give one to a crystal that really has none.", "With a U, an order of the d orbitals can distort a crystal far more than it really does."], "caution": "Some of these results are doubtful; see the notes after them.", "structure": {"cell": {"a": 7.98, "b": 8.158, "c": 7.768, "beta": 90.18}, "sites": [["Ra", "4g", 0, 0.2439, 0], ["La", "4h", 0, 0.2457, 0.5], ["Co", "4i", 0.2541, 0, 0.7472], ["Co", "4i", 0.2638, 0, 0.25], ["O", "4i", 0.0293, 0, 0.6924], ["O", "4i", 0.2526, 0, 0.995], ["O", "4i", 0.4799, 0, 0.6912], ["O", "8j", 0.2475, 0.2366, 0.302]], "relaxed_in": "r²SCAN+U (U = 2.3 eV on Co)", "before_relaxation": {"source": "a calculated one, made by putting other elements into a structure from the Materials Project or the Crystallography Open Database, with its cell estimated from like compounds, by learned potentials and a fit to DFT's volumes", "space_group": "Pmmm", "cell": {"a": 3.922, "b": 4.024, "c": 7.752}, "sites": [["Ra", "1a", 0, 0, 0], ["La", "1c", 0, 0, 0.5], ["Co", "2t", 0.5, 0.5, 0.2493], ["O", "1f", 0.5, 0.5, 0], ["O", "2r", 0, 0.5, 0.3002], ["O", "2s", 0.5, 0, 0.2944]]}}, "values": {"formation_energy_eV_per_atom": -2.322, "energy_above_hull_meV_per_atom": 0, "band_gap_eV": 1.2, "gap_is_direct": false, "least_direct_gap_eV": 1.61, "density_g_per_cm3": 7.39, "volume_Å3_per_atom": 14.05, "magnetic_order": "ferrimagnetic", "kind_of_order_is_decided_in_this_method": true, "net_moment_μB_per_formula_unit": 1.0, "formation_energy_with_spin_orbit_eV_per_atom": -2.322, "band_gap_with_spin_orbit_eV": 1.2, "dimensions_of_bonding": 3, "is_polar": false, "nearest_neighbours_Å": {"Co–O": 1.84, "La–O": 2.51, "Ra–O": 2.83}, "neighbours": {"Ra": "12 O at 2.83 to 3.18 Å [RaO₁₂ cuboctahedron]", "La": "8 O (4 at 2.51, 2 at 2.54 and 2 at 2.56 Å) [LaO₈ cube]", "Co1": "5 O (3 at 1.84 to 1.92 and 2 at 2.18 Å) [CoO₅ square pyramid]", "Co2": "5 O (3 at 1.98, 1 at 2.09 and 1 at 2.38 Å) [CoO₅ square pyramid]", "O1": "2 Co at 1.84 and 2.38 Å, 2 La at 2.51 Å and 2 Ra at 3.12 Å", "O2": "2 Co at 1.92 and 1.98 Å (177° apart) and 4 Ra (2 at 2.83 and 2 at 2.87 Å)", "O3": "2 Co at 1.86 and 2.09 Å (154° apart), 2 La at 2.56 Å and 2 Ra at 3.18 Å", "O4": "2 Co at 1.98 and 2.18 Å (158° apart), 2 La at 2.51 and 2.54 Å and 2 Ra at 3.06 and 3.10 Å"}, "shortest_distances_of_other_pairs_Å": {"La–Co": 3.41, "Ra–Co": 3.42, "Co–Co": 3.85, "Ra–La": 3.88, "Ra–Ra": 3.98, "La–La": 3.99}, "lowest_mixture_of_other_formulas": [{"formula": "RaLa2CoO5", "space_group": "Immm", "share_of_atoms": 0.4, "formation_energy_eV_per_atom": -3.005, "structure_is_by_analogy": true}, {"formula": "Ra6La2Co4O15", "space_group": "Cc", "share_of_atoms": 0.3, "formation_energy_eV_per_atom": -2.424, "structure_is_by_analogy": true}, {"formula": "Co3O4", "space_group": "Fd-3m", "share_of_atoms": 0.233, "formation_energy_eV_per_atom": -1.309, "structure_is_from": "the Materials Project"}, {"formula": "CoO", "space_group": "P6_3mc", "share_of_atoms": 0.067, "formation_energy_eV_per_atom": -1.233, "structure_is_from": "the Materials Project"}], "energy_above_that_mixture_meV_per_atom": -6}, "notes_on_the_results": {"notes": ["The crystal's relaxation began in space group Pmmm with 9 atoms in the primitive cell, and didn't keep that symmetry.", "Through its 12 O, Ra shares faces with 4 Ra, 2 La and 8 Co, and corners with 4 Ra and 8 La. Through its 8 O, La shares faces with 2 Ra, edges with 4 La and 8 Co, and corners with 8 Ra. Through its 5 O, each Co shares faces with 4 Ra, edges with 4 La, and corners with 5 Co (Co–O–Co 154 to 177°).", "The CoO in the mixture lies 4 meV per atom below its usual form, which is in space group Fm-3m (COD 1533087).", "Another structure of this formula, one built by analogy with a form of BaLaCo₂O₅, in space group Cmme, lies 2 meV per atom above the crystal, which counts as a tie, and has nearly the same volume.", "Against the structure on which the magnetic orders were first compared, the lowest one's relaxation strains the crystal by up to 2.6% and shifts atoms by up to 0.23 Å.", "Occupations of the d shells' natural orbitals, out of 1 for each spin, with U = 2.3 eV on Co: Co2, majority 1.00, 0.99 × 2, 0.98, 0.96 and minority 0.99 × 2, 0.17, 0.10 × 2; Co1, majority 1.00 × 3, 0.99, 0.98 and minority 0.99, 0.40, 0.28, 0.20, 0.16.", "The electrons with a U may settle in several states, and this is the lowest that a search found in this cell. The orbitals with a U have less symmetry than the starting structure, and the atoms were free to follow.", "The band gap runs from the top of the valence bands at a point near k = (0.01, 0.69, −0.01) in the majority spin to the bottom of the conduction bands at a point near k = (0.76, 0, −0.04) in the other. The least direct gap within one spin lies at a point near k = (0, 0.56, 0). Here k is in the reciprocal axes of the conventional cell."]}, "run_times": {"relaxation_and_ground_state": ["r²SCAN+U single point, 10 runs: from 34 s to 5.1 min (both of those: 9 atoms, 64 k-points, spin-polarised) on 4 vCPUs (Intel Xeon), summing to 21 min.", "r²SCAN+U single point, 18 runs (spin-polarised, light settings): from 27 s (9 atoms, 216 k-points) to 11 min (18 atoms, 144 k-points) on 16 vCPUs (Intel Xeon), summing to 64 min.", "r²SCAN+U search for the lowest filling of the orbitals, 4 runs (spin-polarised, light settings): from 62 s to 11 min (both of those: 9 atoms, 18 k-points) on 4 vCPUs (Intel Xeon), summing to 18 min.", "r²SCAN+U relaxation, 8 runs (spin-polarised): from 7.4 min (18 atoms, 72 k-points, 9 steps) to 1.7 h (18 atoms, 75 k-points, 30 steps) on 16 vCPUs, summing to 4.0 h.", "r²SCAN+U relaxation, 2 runs (spin-polarised, 2 steps): 7.6 min (18 atoms, 192 k-points) and 11 min (9 atoms, 784 k-points) on 32 vCPUs (Intel Xeon).", "r²SCAN+U relaxation, with its SCF unconverged, 5 runs (spin-polarised): from 2.0 min (18 atoms, 72 k-points) to 12 min (9 atoms, 784 k-points) on 16 vCPUs (Intel Xeon), summing to 31 min.", "r²SCAN+U relaxation, unconverged (18 atoms, 72 k-points, spin-polarised, 30 steps): 65 min on 16 vCPUs (Intel Xeon).", "r²SCAN+U single point with band energies, 4 runs (18 atoms, spin-polarised): from 34 s (24 k-points, bands at 22 k-points) to 3.7 min (192 k-points, bands at 75 k-points) on 16 vCPUs (Intel Xeon), summing to 9.2 min.", "r²SCAN+U+SOC single point with band energies (18 atoms, 24 k-points, bands at 22 k-points): 3.8 min on 16 vCPUs (Intel Xeon).", "Together these used 122 vCPU-hours."]}}